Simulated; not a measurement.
{"formula": "CsPuGeS4", "space_group": "P-1", "property": "magnetic ground state among collinear orders", "method": {"name": "r²SCAN+rVV10", "program": "dft", "known_error": "On compounds of Ce, Yb and the actinides in our tests, it told rightly whether a magnet has a net moment or is an antiferromagnet in 29 of 41, and gave moments to 30 of 43 that have no magnetic order."}, "notes": ["The moments are spins alone, and a site's is that within a sphere whose radius is about 0.4 of its atom's shortest bond.", "A label such as S3 counts that element's sites, in the structure's order.", "The values with spin–orbit coupling rest on a further run, with no atom moved and the spins started along c. All the others leave it out. A small change in an actinide's spin doesn't show that the coupling matters little.", "A partly filled 5f shell has several states in r²SCAN, and a calculation can end in one that is up to 0.1 eV per atom above the lowest, with another gap and another ranking of the magnetic orders. An order of the 5f electrons can distort a crystal far more here than it really does: in our tests it strained a cubic one by 3.5%.", "The moments on plutonium are the spins alone, without the orbital moment, which opposes the spin and is usually as large or larger. The real moments on plutonium, and their order, may be quite different, or they may vanish. With five 5f electrons plutonium's real moment is about 1 μB at most, and with six it is zero, so a larger spin here doesn't mean a larger real moment.", "r²SCAN puts the filled 5f levels of plutonium too high and the empty ones too low, so the real gap may be much wider than r²SCAN's.", "With spin–orbit coupling a gap in r²SCAN+rVV10 is usually too narrow, so it needn't be nearer the real one than the gap without."], "caution": "Some of these results are doubtful; see the notes after them.", "structure": {"cell": {"a": 6.565, "b": 6.762, "c": 9.338, "alpha": 89.41, "beta": 71.04, "gamma": 83.78}, "sites": [["Cs", "2i", 0.2374, 0.2513, 0.0595], ["Pu", "2i", 0.2673, 0.2913, 0.5473], ["Ge", "2i", 0.2838, 0.7496, 0.3305], ["S", "2i", 0.0776, 0.7227, 0.5696], ["S", "2i", 0.0799, 0.7668, 0.1851], ["S", "2i", 0.4731, 0.5172, 0.7149], ["S", "2i", 0.4902, 0.9926, 0.3097]], "relaxed_in": "r²SCAN+rVV10", "starting_structure": "a calculated one from the Alexandria database"}, "values": {"magnetic_order": "ferromagnetic", "kind_of_order_is_decided_in_this_method": false, "net_moment_μB_per_formula_unit": 5.0, "magnetisation_T": 0.3, "site_moments_μB": {"Pu": 4.76, "S3": -0.03}, "with_spin_orbit": {"sizes_of_spin_moments_μB": {"Pu": 4.59}, "net_spin_moment_μB_per_formula_unit": 4.85}, "without_it_on_the_same_k_points": {"sizes_of_spin_moments_μB": {"Pu": 4.76}, "net_spin_moment_μB_per_formula_unit": 5.0}, "list_of_orders_from_another_structure_or_filling": [{"order": "spins opposed in half of the Pu–Pu pairs at 4.40 Å, half at 5.12 Å, none at 6.52 Å, all at 6.67 Å and half at 8.67 Å", "energy_meV_per_magnetic_atom": -49}, {"order": "spins opposed in half of the Pu–Pu pairs at 4.40 Å, half at 5.12 Å, all at 6.52 Å, all at 6.67 Å and half at 8.67 Å", "energy_meV_per_magnetic_atom": -49}, {"order": "parallel spins", "energy_meV_per_magnetic_atom": 0}, {"order": "spins opposed in none of the Pu–Pu pairs at 4.40 Å, none at 5.12 Å, none at 6.52 Å, none at 6.67 Å and all at 8.67 Å", "energy_meV_per_magnetic_atom": 0.1}]}, "ground_state": {"method": "r²SCAN+rVV10", "program": "dft", "energy_above_hull_meV_per_atom": 0}, "notes_on_the_results": {"notes": ["By their coarse meshes of k-points, the list's energies can be several meV off.", "The crystal's relaxation began in space group P2_1/m with 14 atoms in the primitive cell, and didn't keep that symmetry.", "The magnetic order is undecided, since an order that lay near or below parallel spins in rougher runs has no final run on this structure. The values are for the lowest that has one.", "This is the lowest state found from ten collinear starts. The list's distances and energies, per Pu, are from rougher runs with fewer k-points, on the structure to which parallel spins first relaxed. With the two compared states relaxed and with the full k-points, the best other state lies 4.9 meV per Pu higher. The list leaves out further states, from +0.9 up.", "Parallel spins gain 126 meV per Pu by a distortion that changes the crystal's symmetry, to which an opposed order led. Much of that gain may come from another filling of the f orbitals, and not from the atoms' moves.", "Another order, which lay 49 meV per Pu below parallel spins in the rougher runs, has no final run on this state's structure. So their lead may be smaller.", "The list is from before parallel spins gained 126 meV per Pu, so its differences hold much of that gain, and aren't couplings of the spins."]}}